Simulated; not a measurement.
{"formula": "CsCeReN4", "space_group": "P2_1/m", "property": "spin–orbit splittings at the band edges", "method": {"name": "r²SCAN with spin–orbit coupling", "program": "dft", "known_error": "In our tests on 11 semiconductors with no atom heavier than tellurium, r²SCAN's split-off energies were typically 5% under the measured ones (in Carrier and Wei, arXiv:cond-mat/0403409), while its gaps are usually too narrow, and its spin splittings have had only one test against measurement (Sakano et al., arXiv:1205.3005)."}, "notes": ["The bands, and so the gap, were made self-consistent with spin–orbit coupling, with no atom moved.", "The crystal has an inversion, which with time reversal keeps every level twofold, so no band's spins are split.", "Coordinates of k are in the reciprocal axes of the conventional cell.", "The remaining notes are on the crystal's structure and ground state.", "The gap in r²SCAN is typically 20 to 30% too narrow, by our tests."], "structure": {"cell": {"a": 6.131, "b": 6.002, "c": 8.275, "beta": 106.57}, "sites": [["Cs", "2e", 0.2192, 0.25, 0.4338], ["Ce", "2e", 0.2855, 0.25, 0.9497], ["Re", "2e", 0.755, 0.25, 0.8582], ["N", "2e", 0.9406, 0.25, 0.7241], ["N", "2e", 0.958, 0.25, 0.0593], ["N", "4f", 0.4394, 0.5146, 0.1567]], "relaxed_in": "r²SCAN", "starting_structure": "a calculated one from the Alexandria database"}, "values": {"r²SCAN_gap_without_the_coupling_eV": 1.43, "r²SCAN_gap_with_the_coupling_eV": 1.35, "valence_top_at": "near k = (0.21, 0, 0.25)", "conduction_bottom_at": "near k = (0.42, 0, −0.08)", "valence_spin_splitting_meV": 0, "valence_spin_splitting_coefficient_α_eV_Å": 0, "conduction_spin_splitting_meV": 0, "conduction_spin_splitting_coefficient_α_eV_Å": 0}, "ground_state": {"method": "r²SCAN", "program": "dft", "energy_above_hull_meV_per_atom": 59, "magnetic_order": "none"}, "notes_on_the_results": {"notes": ["Without the coupling, neither edge is a threefold level that lies clear of the other bands, so no split-off energy is given."]}, "run_times": {"this_property": ["r²SCAN+SOC single point with band energies (14 atoms, 36 k-points, with a search for the band edges over many further k-points): 7 s on 16 vCPUs (AMD EPYC)."]}}